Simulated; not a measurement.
{"formula": "Cs2AgBiCl6", "space_group": "Fm-3m", "property": "the elastic constants, and the bulk, shear and Young's moduli", "method": {"name": "small strains, starting from the crystal as relaxed in vdW-DF3-opt2", "program": "VASP 6.6.1", "run_in": "vdW-DF3-opt2", "as_run": ["VASP strained the relaxed crystal, in vdW-DF3-opt2."], "in_general": "The cell is strained slightly along each independent direction, its atoms are relaxed, and the elastic constants are read from the stresses, in the ground state's own method and magnetic order. The moduli are Hill's means for a dense polycrystal at 0 K. They say how a perfect crystal gives at first, and nothing of when it yields or breaks. Our DFT code, VASP or ABINIT gives the forces and stresses, and our own scripts fit the constants to them. Outside our DFT code they also relax the atoms, and they correct VASP's stress for its cutoff."}, "notes": ["VASP strained the relaxed crystal, in vdW-DF3-opt2."], "values": {"bulk_modulus_in_GPa": 30, "shear_modulus_in_GPa": 11, "Young's_modulus_in_GPa": 29}, "structure": {"cell": {"a": 10.725}, "sites": [["Cs", "8c", 0.25, 0.25, 0.25], ["Ag", "4a", 0, 0, 0], ["Bi", "4b", 0.5, 0.5, 0.5], ["Cl", "24e", 0.2478, 0, 0]], "relaxed_in": "vdW-DF3-opt2", "starting_structure": "a measured one from the Crystallography Open Database"}, "notes_on_the_results": {"notes": ["Elastic constants in GPa (atoms relaxed under strains of about 1%): C₁₁ = 51.6, C₁₂ = 19.9, C₄₄ = 8.5.", "A polycrystal, by Hill's mean: bulk modulus 30.5 GPa, shear modulus 10.9 GPa, Young's modulus 29.3 GPa, Poisson's ratio 0.34."]}, "run_times": {"this_calculation": ["The learned potential PET-OMat, finite-difference Hessian to precondition DFT's relaxation, 3 runs (10 atoms): 10 to 13 s each on 4 vCPUs (AMD EPYC), summing to 35 s.", "VASP, vdW-DF3-opt2 relaxation in a fixed cell for the elastic constants, 3 runs (10 atoms, 4×4×4 k-mesh): from 1.9 min (2 steps) to 4.4 min (3 steps) on 16 vCPUs, summing to 9.6 min.", "Together these used 2.6 vCPU-hours."]}}